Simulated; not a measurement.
{"formula": "CaRu2O6", "space_group": "P-31m", "property": "magnetocrystalline anisotropy and orbital moments", "method": {"name": "r²SCAN with spin–orbit coupling, in the projected form, by second variation", "program": "dft", "known_error": "On insulators with first-row d³ or high-spin d⁵ ions in our tests, it missed the measured anisotropy by up to 0.35 meV per magnetic atom. On eight of those in the DFT code, second variation missed by up to 0.13 meV, which was half of that crystal's measured value, and gave the wrong sign for one with a tiny anisotropy. r²SCAN has no unique form for spins that can tilt. On 60 random magnets with small cells, in the DFT code but with older PAW data and coarser k-meshes, the spin–orbit part in its multicollinear form, which we trust less, differed from the projected form's by a median of 21%, and had the other sign for 6. In the projected form, second variation came within 10% of self-consistent runs for 56 of the 58 of those that had both."}, "notes": ["With 4d and 5d ions we have set three insulators against measurements, whose sizes are uncertain by a factor of two or three. For SrRu₂O₆ and NaOsO₃ r²SCAN gave the measured easy axis, but a smaller size, by up to about five times, or fifteen with canting left out. For (NH₄)₂ReF₆, with rubidium standing in for its ammonium, it gave about twice the size that a powder's susceptibility suggests, and the other sign.", "The anisotropy is for 0 K, and includes the dipolar energy. We haven't tested the orbital moments against measurements.", "The remaining notes are on the crystal's structure and ground state.", "r²SCAN can choose the wrong magnetic order, or give one to a crystal that really has none."], "caution": "The crystal's structure or ground state is in some doubt; see the notes after the results.", "structure": {"cell": {"a": 5.176, "c": 4.905}, "sites": [["Ca", "1a", 0, 0, 0], ["Ru", "2d", "1/3", "2/3", 0.5], ["O", "6k", 0.3714, 0, 0.2868]], "relaxed_in": "r²SCAN", "starting_structure": "a calculated one from the Alexandria database"}, "values": {"anisotropy_constant_MJ_per_m3": 3.46, "anisotropy_energy_meV_per_magnetic_atom": 1.2, "easy_axis": "c", "direction_is_clear_of_the_known_error": true, "orbital_moments_μB": {"spins along c": {"Ru": -0.011}, "spins along [1 −1 0]": {"Ru": -0.011}}}, "ground_state": {"method": "r²SCAN", "program": "dft", "energy_above_hull_meV_per_atom": 0, "magnetic_order": "antiferromagnetic"}, "notes_on_the_results": {"notes": ["In the calculated order, spins are opposed in all of the Ru–Ru pairs at 2.99 Å. The real crystal's pattern can be another.", "Spin–orbit coupling is added to the collinear state by second variation. In r²SCAN the spin moments within atomic spheres are Ru ±1.43 μB. Without spin–orbit coupling, and on a rough k-mesh, the gap is about 1.1 eV.", "The easy axis is c. Spins at right angles to it, along [1 −1 0], cost 1.23 meV per magnetic atom more, so K = 3.46 MJ/m³.", "In meV per magnetic atom, the energy along [1 −1 0] less that along c is made of +1.22 from spin–orbit coupling in second variation and +0.01 from the dipolar fields between the atoms (without a sample's shape). Half the change in each element's spin–orbit energy is Ca +0.00, Ru +1.18, O +0.05. That splits what two elements cause together equally between them, and would add up to the first part if second order were exact.", "Orbital moments are means over a site's atoms, projected on orthogonalised (Löwdin) atomic orbitals, in second variation, and positive where parallel to the atom's spin.", "The dipolar part is summed over the spin density of the run without spin–orbit coupling. It leaves out each atom's field on itself, taking an atom to be all the points that lie nearest to it.", "In its projected form, r²SCAN sees the spin density only along the direction that is being tested, so a tilt of the spins away from that direction has no exchange field.", "The finest k-mesh has 384 points, with a smearing of 0.05 eV. The directions are compared by their free energies at that smearing. The PAW data and the cutoff, of 594 eV, are the defaults of the DFT code.", "The remaining notes are on the crystal's structure and ground state.", "Without a U, the gap in r²SCAN of a compound with moments on an open d shell can be several times too narrow.", "The ground state leaves out spin–orbit coupling, which is strong on Ru, and can change or remove the moments, and with them the order and any gap."]}, "run_times": {"this_property": ["r²SCAN single point (18 atoms, 48 k-points, spin-polarised): 20 s on 4 vCPUs (Intel Xeon).", "NumPy and SciPy, dipolar sum over the spin density: 18 s on 4 vCPUs (Intel Xeon).", "r²SCAN single point with force-theorem magnetic anisotropy, continued from the converged state (18 atoms, 48 k-points, 384-point k-mesh for the non-self-consistent bands, spin-polarised): 4.0 min on 4 vCPUs (Intel Xeon).", "Together these used 18 vCPU-minutes."]}}